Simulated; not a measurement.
{"material": "P6₃/mmc TaS₂(0001) on Pm-3n W(111)", "family": "joints between two conductors", "design": {"substrate": "W Pm-3n", "film": "TaS2", "fit": 1}, "method": "One abrupt interface between two stoichiometric slabs in vacuum, at 0 K, with the film strained to the substrate. Indices are on the axes of each space group's standard setting. Each crystal was relaxed beforehand in r²SCAN+rVV10 in VASP. The learned potential PET-MAD ranked its faces and endings, and with D3 chose the arrangement, and but for magnetic metals and some other magnets set the film's thinning and inner displacements and each slab's far face, which DFT holds as they are. r²SCAN+rVV10 in our DFT code (PAW, 480 eV, dipole correction) relaxed up to 6 Å on each side of the interface, and the same atoms of each slab alone, for up to three pairs of endings. The values are those of the pair with the highest work of separation less the cost of its two cuts, which is the potential's less what the bare slabs gain in DFT.", "check_against_measurements": {"summary": "The works were compared with published values for 30 pairs. The 6 pairs of solid elements, whose values rest on estimated surface energies, were 0.27 J/m² off (root mean square), but the 24 of a metal on a carbide, nitride or boride, mostly measured as liquid drops and then raised by 28% (the median by which the solid metals' calculated surface energies exceed their liquids' measured surface tensions), were 1.3 J/m² too high on average, and their differences hardly beat predicting none (1.15 against 1.26 J/m²). The work functions of 41 faces, nearly all of elements, were 0.31 eV off, and 0.11 eV too low on average. Works between other compounds, and the distance, are unchecked. About a fifth of the library was added after this comparison: most of its magnets, ordered alloys and semimetals, every crystal of over 24 atoms, and those with Pr, Nd or a noble gas.", "properties": {"work of separation": {"bar": "missed, with an error in a change of 1.18 J/m², against a bar of 0.45 and 1.44 for predicting no change", "least_change_taken_as_resolved": "1.45 J/m²"}, "contact potential": {"bar": "missed, with an error in a change of 0.41 eV, against a bar of 0.30 and 0.82 for predicting no change", "least_change_taken_as_resolved": "0.45 eV"}}}, "warnings": ["Nothing tests how far the two crystals would react in time, or whether this interface could be grown. Other faces, endings or oxygen contents can give very different values."], "caution": "Some of these results are doubtful; see the notes after them.", "substrate": {"formula": "W", "space_group": "Pm-3n", "lattice_lengths_A": [5.037, 5.037, 5.037], "face": "(111)", "cells_in_the_ending": 1, "outer_planes_before_relaxing": "W, W₃ at 0.7 Å, W at 1.5 Å, W₃ at 2.2 Å", "bare_work_function_eV": 4.36}, "film": {"formula": "TaS2", "space_group": "P6_3/mmc", "lattice_lengths_A": [3.322, 3.322, 12.152], "face": "(0001)", "cells_in_the_ending": 1, "outer_planes_before_relaxing": "S, Ta at 1.6 Å", "on_the_relaxed_bare_face": "each element's outermost atom lies at a depth of 0.0 Å for S and 1.5 Å for Ta", "note": "The lattice lengths are the unstrained crystal's, and the bare levels the strained film's.", "bare_work_function_eV": 6.19}, "fit": "13 cells of TaS₂(0001) on 3 of W(111), with [7-5-20] along [1-21], in 131.8 Å² and 174 atoms; the film is strained by +3.0% and +3.0% in the plane and −1.8% along its normal", "values": {"work_of_separation_J_per_m2": 2.76, "shortest_distance_across_A": 2.33, "contact_potential_eV": 1.82}, "standard_errors": {"work_of_separation_J_per_m2": 0.09, "contact_potential_eV": 0.07}, "definitions": {"work_of_separation_J_per_m2": "The energy to part the interface into two relaxed slabs, with the film still strained.", "shortest_distance_across_A": "The shortest distance between an atom of the substrate and one of the film.", "contact_potential_eV": "The film's work function less the substrate's, on the bare faces that join.", "standard_errors": "Rough allowances for tied endings, a field in a slab, charge in r²SCAN's bands or a semimetal's gap on the k-mesh. They aren't statistical, and leave out the method's own error."}, "search": ["the learned potential PET-MAD, with D3's dispersion, relaxed 64 placings of 2 pairs of endings, and has a work of separation of 2.71 J/m² for this one", "W ends, before relaxing and in one cell of its face, in W, W₃ at 0.7 Å, W at 1.5 Å, W₃ at 2.2 Å", "TaS₂ ends, before relaxing and in one cell of its face, in S, Ta at 1.6 Å"], "other_endings": ["in the same DFT with W ending in W₃, W at 0.7 Å, W₃ at 1.5 Å, W at 2.2 Å, which ranks 0.17 J/m² behind: contact potential +1.69 eV and work of separation 2.57 J/m², with a bare work function of 4.50 eV for W and S–W nearest across (its joined cell's furthest atom, of W, moved 0.46 Å)", "another pair of endings ties with the first, in this ranking or in the potential's alone, so its values could have come first"], "bonding": "shortest distance across 2.33 Å (S–W, the film's atom first); contacts within 1.17 times their covalent radii and 0.7 Å of both atoms' shortest: S–W 20.5 per nm² at 2.33–3.01 Å, Ta–W 1.5 per nm² at 2.89–3.09 Å", "structure": {"cell_A": [[0.0, 12.338, 0.0], [-10.685, -6.169, 0.0], [0.0, 0.0, 34.56]], "symbols": "W W W W W W W W W W W W W W W W W W W W W W W W W W W W W W W W W W W W W W W W W W W W W W W W W W W W W W W W W W W W W W W W W W W W W W W W W W W W W W W W W W W W W W W W W W W W W W W W S Ta S S Ta S S Ta S S Ta S S Ta S S Ta S S Ta S S Ta S S Ta S S Ta S S Ta S S Ta S S Ta S S Ta S S Ta S S Ta S S Ta S S Ta S S Ta S S Ta S S Ta S S Ta S S Ta S S Ta S S Ta S S Ta S", "substrate_atoms": 96, "positions_from_the_learned_potential_A": [[-4.14, 4.6, 6.74], [-5.45, 0.27, 6.74], [-1.07, 1.3, 6.74], [-3.56, 2.06, 7.24], [-6.19, 5.58, 7.97], [-8.85, 4.17, 7.97], [-6.31, 2.57, 7.97], [-7.12, -0.0, 8.8], [-4.4, 0.52, 9.46], [-1.81, 2.09, 9.46], [-4.47, 3.55, 9.46], [-7.12, 4.11, 10.16], [-6.24, 1.54, 10.88], [-1.78, -0.0, 10.88], [-9.79, 4.63, 10.88], [-3.56, 2.06, 11.63], [-8.0, 2.58, 12.36], [-5.35, 4.12, 12.37], [-8.0, 5.64, 12.37], [-7.13, -0.0, 13.09], [-2.66, 3.6, 13.8], [-5.32, 2.06, 13.81], [-2.68, 0.55, 13.73], [-7.12, 4.13, 14.56], [-4.46, 4.66, 15.3], [-5.36, -0.07, 15.2], [-0.78, 1.56, 15.1], [-3.49, 2.1, 15.97], [-6.3, 5.5, 16.9], [-8.9, 3.9, 16.54], [-5.99, 2.51, 16.64], [-7.01, 0.0, 17.31], [-7.7, -1.57, 6.74], [-9.01, 6.44, 6.74], [-4.63, 7.47, 6.74], [-7.12, 8.23, 7.24], [-9.75, -0.59, 7.97], [-1.73, 4.17, 7.97], [-9.87, -3.6, 7.97], [-10.68, 6.17, 8.8], [-7.96, 6.69, 9.46], [-5.38, 8.26, 9.46], [-8.03, -2.62, 9.46], [-10.68, -2.06, 10.16], [-9.8, -4.63, 10.88], [-5.34, 6.16, 10.88], [-2.67, 4.63, 10.88], [-7.12, 8.23, 11.63], [-0.88, 2.59, 12.34], [-8.91, -2.06, 12.36], [-0.88, 5.66, 12.36], [-10.66, 6.16, 13.03], [-6.28, -2.63, 13.81], [-8.84, -4.14, 13.78], [-6.25, 6.65, 13.86], [-10.67, -2.03, 14.49], [-8.05, -1.5, 15.28], [-8.94, 6.11, 15.3], [-4.39, 7.7, 15.28], [-7.13, 8.05, 16.12], [-9.88, -0.26, 16.6], [-1.62, 4.01, 16.73], [-9.61, -3.4, 16.51], [-1.12, 1.04, 17.54], [-0.58, 10.76, 6.74], [-1.89, 6.44, 6.74], [-8.19, 1.3, 6.74], [-10.68, 2.06, 7.24], [-2.63, -0.59, 7.97], [-5.29, -2.0, 7.97], [-2.75, 8.74, 7.97], [-3.56, 6.17, 8.8], [-0.84, 6.69, 9.46], [-8.94, 2.09, 9.46], [-0.91, 9.72, 9.46], [-3.56, 10.28, 10.16], [-2.67, 7.71, 10.88], [-8.9, -0.0, 10.88], [-6.23, -1.54, 10.88], [0.0, 8.23, 11.63], [-4.46, 8.72, 12.36], [-1.79, 10.28, 12.34], [-4.46, -0.53, 12.34], [-3.56, 6.17, 13.08], [-9.83, 3.57, 13.78], [-1.77, 8.24, 13.8], [-9.8, 0.56, 13.81], [-3.56, 10.25, 14.44], [-0.89, 10.9, 15.23], [-1.77, 6.14, 15.23], [-7.97, 1.59, 15.28], [-0.11, 8.32, 16.07], [-2.9, -0.46, 16.44], [-5.44, -2.28, 16.5], [-2.67, 8.97, 16.74], [-3.42, 6.17, 17.29], [-6.78, 0.02, 27.82], [-7.33, 1.92, 26.29], [-6.79, 0.02, 24.78], [-5.48, 1.44, 21.82], [-7.37, 1.89, 20.25], [-5.42, 1.47, 18.78], [-3.5, 0.97, 27.82], [-4.05, 2.87, 26.29], [-3.5, 0.97, 24.78], [-2.16, 2.36, 21.77], [-4.14, 2.9, 20.37], [-2.46, 2.62, 18.61], [-4.32, -2.35, 27.82], [-4.87, -0.46, 26.29], [-4.32, -2.35, 24.78], [-2.9, -0.96, 21.77], [-4.83, -0.43, 20.34], [-2.89, -0.88, 18.81], [-0.21, 1.92, 27.82], [-0.76, 3.81, 26.29], [-0.21, 1.92, 24.78], [-9.57, -2.84, 21.78], [-0.84, 3.79, 20.25], [-9.52, -2.86, 18.83], [-1.03, 10.93, 27.82], [-1.58, 0.49, 26.29], [-1.04, 10.93, 24.78], [-10.29, 6.1, 21.8], [-1.48, 0.49, 20.34], [-10.17, 6.1, 18.76], [-1.85, 7.61, 27.82], [-2.4, 9.51, 26.29], [-1.86, 7.61, 24.78], [-0.47, 9.01, 21.73], [-2.34, 9.47, 20.23], [-0.48, 8.9, 18.54], [-7.61, -3.3, 27.82], [-8.16, -1.41, 26.29], [-7.61, -3.3, 24.78], [-6.22, -1.86, 21.82], [-8.15, -1.44, 20.33], [-6.14, -1.88, 18.8], [-8.43, 5.71, 27.82], [-8.98, -4.73, 26.29], [-8.43, 5.71, 24.78], [-7.06, 7.15, 21.82], [-8.94, -4.76, 20.32], [-7.02, 7.29, 18.63], [-9.25, 2.39, 27.82], [-9.8, 4.29, 26.29], [-9.26, 2.39, 24.78], [-7.88, 3.8, 21.72], [-9.78, 4.2, 20.21], [-7.78, 3.83, 18.67], [-10.07, -0.93, 27.82], [-10.62, 0.97, 26.29], [-10.08, -0.93, 24.78], [-8.74, 0.49, 21.76], [-0.01, 7.11, 20.27], [-8.86, 0.37, 18.78], [-5.14, 6.66, 27.82], [-5.69, 8.56, 26.29], [-5.15, 6.66, 24.78], [-3.74, 8.12, 21.8], [-5.69, 8.56, 20.35], [-3.81, 8.12, 18.77], [-5.96, 3.34, 27.82], [-6.51, 5.24, 26.29], [-5.97, 3.34, 24.78], [-4.67, 4.81, 21.84], [-6.55, 5.33, 20.27], [-4.68, 4.78, 18.81], [-2.67, 4.29, 27.82], [-3.22, 6.19, 26.29], [-2.68, 4.29, 24.78], [-1.33, 5.67, 21.78], [-3.26, 6.19, 20.34], [-1.38, 5.65, 18.69]], "relaxed_positions_A": [[-4.14, 4.6, 6.74], [-5.45, 0.27, 6.74], [-1.07, 1.3, 6.74], [-3.56, 2.06, 7.24], [-6.19, 5.58, 7.97], [-8.85, 4.17, 7.97], [-6.31, 2.57, 7.97], [-7.12, -0.0, 8.8], [-4.4, 0.52, 9.46], [-1.81, 2.09, 9.46], [-4.47, 3.55, 9.46], [-7.12, 4.11, 10.16], [-6.24, 1.54, 10.88], [-1.78, -0.0, 10.88], [-9.79, 4.63, 10.88], [-3.56, 2.06, 11.63], [-8.0, 2.58, 12.38], [-5.36, 4.12, 12.38], [-8.0, 5.63, 12.38], [-7.13, 0.0, 13.1], [-2.66, 3.59, 13.8], [-5.31, 2.06, 13.82], [-2.67, 0.53, 13.74], [-7.17, 4.12, 14.64], [-4.44, 4.64, 15.27], [-5.34, -0.06, 15.2], [-0.79, 1.56, 15.08], [-3.44, 2.05, 15.99], [-6.22, 5.55, 16.83], [-9.02, 3.96, 16.66], [-5.94, 2.44, 16.62], [-6.99, -0.06, 17.32], [-7.7, -1.57, 6.74], [-9.01, 6.44, 6.74], [-4.63, 7.47, 6.74], [-7.12, 8.23, 7.24], [-9.75, -0.59, 7.97], [-1.73, 4.17, 7.97], [-9.87, -3.6, 7.97], [-10.68, 6.17, 8.8], [-7.96, 6.69, 9.46], [-5.38, 8.26, 9.46], [-8.03, -2.62, 9.46], [-10.68, -2.06, 10.16], [-9.8, -4.63, 10.88], [-5.34, 6.16, 10.88], [-2.67, 4.63, 10.88], [-7.12, 8.23, 11.63], [-0.88, 2.59, 12.32], [-8.9, -2.05, 12.34], [-0.88, 5.66, 12.35], [-10.66, 6.15, 13.05], [-6.29, -2.62, 13.82], [-8.86, -4.14, 13.78], [-6.24, 6.66, 13.86], [-10.66, -2.03, 14.47], [-8.05, -1.49, 15.32], [-8.99, 6.14, 15.32], [-4.4, 7.71, 15.28], [-7.15, 8.05, 16.06], [-10.0, -0.35, 16.69], [-1.58, 3.96, 16.67], [-9.61, -3.39, 16.54], [-0.95, 1.03, 17.54], [-0.58, 10.76, 6.74], [-1.89, 6.44, 6.74], [-8.19, 1.3, 6.74], [-10.68, 2.06, 7.24], [-2.63, -0.59, 7.97], [-5.29, -2.0, 7.97], [-2.75, 8.74, 7.97], [-3.56, 6.17, 8.8], [-0.84, 6.69, 9.46], [-8.94, 2.09, 9.46], [-0.91, 9.72, 9.46], [-3.56, 10.28, 10.16], [-2.67, 7.71, 10.88], [-8.9, -0.0, 10.88], [-6.23, -1.54, 10.88], [0.0, 8.23, 11.63], [-4.46, 8.73, 12.36], [-1.78, 10.29, 12.34], [-4.47, -0.54, 12.34], [-3.57, 6.17, 13.08], [-9.83, 3.57, 13.83], [-1.77, 8.23, 13.81], [-9.79, 0.56, 13.83], [-3.56, 10.25, 14.46], [-0.93, 10.9, 15.27], [-1.79, 6.14, 15.21], [-7.96, 1.55, 15.32], [-0.08, 8.29, 16.07], [-2.91, -0.51, 16.52], [-5.45, -2.3, 16.51], [-2.67, 8.91, 16.8], [-3.4, 6.15, 17.28], [-6.73, -0.14, 27.78], [-7.28, 1.75, 26.25], [-6.73, -0.14, 24.74], [-5.41, 1.31, 21.81], [-7.33, 1.72, 20.28], [-5.4, 1.38, 18.78], [-3.44, 0.81, 27.78], [-3.99, 2.7, 26.25], [-3.45, 0.81, 24.74], [-2.1, 2.17, 21.65], [-4.1, 2.8, 20.34], [-2.5, 2.51, 18.46], [-4.26, -2.52, 27.78], [-4.81, -0.62, 26.25], [-4.27, -2.52, 24.74], [-2.87, -1.11, 21.78], [-4.82, -0.58, 20.33], [-2.88, -1.09, 18.83], [-0.15, 1.76, 27.78], [-0.7, 3.65, 26.25], [-0.16, 1.76, 24.74], [-9.55, -3.01, 21.77], [-0.78, 3.61, 20.2], [-9.41, -2.99, 18.86], [-0.98, 10.77, 27.78], [-1.53, 0.33, 26.25], [-0.98, 10.77, 24.74], [-10.24, 5.91, 21.77], [-1.39, 0.24, 20.28], [-10.04, 5.87, 18.64], [-1.8, 7.45, 27.78], [-2.35, 9.35, 26.25], [-1.8, 7.45, 24.74], [-0.41, 8.85, 21.75], [-2.3, 9.32, 20.27], [-0.43, 8.76, 18.57], [-7.55, -3.46, 27.78], [-8.1, -1.57, 26.25], [-7.56, -3.46, 24.74], [-6.17, -1.99, 21.85], [-8.09, -1.55, 20.36], [-6.13, -2.05, 18.82], [-8.37, 5.55, 27.78], [-8.92, -4.89, 26.25], [-8.38, 5.55, 24.74], [-7.05, 7.01, 21.83], [-8.92, -4.94, 20.29], [-6.98, 7.18, 18.67], [-9.19, 2.23, 27.78], [-9.74, 4.13, 26.25], [-9.2, 2.23, 24.74], [-7.83, 3.65, 21.74], [-9.72, 4.03, 20.21], [-7.69, 3.67, 18.68], [-10.02, -1.09, 27.78], [-10.57, 0.8, 26.25], [-10.02, -1.09, 24.74], [-8.71, 0.34, 21.82], [0.04, 6.95, 20.28], [-8.81, 0.24, 18.8], [-5.08, 6.5, 27.78], [-5.63, 8.4, 26.25], [-5.09, 6.5, 24.74], [-3.68, 7.96, 21.86], [-5.63, 8.41, 20.4], [-3.77, 8.0, 18.81], [-5.91, 3.18, 27.78], [-6.46, 5.07, 26.25], [-5.91, 3.18, 24.74], [-4.61, 4.67, 21.85], [-6.5, 5.2, 20.29], [-4.65, 4.72, 18.79], [-2.62, 4.13, 27.78], [-3.17, 6.02, 26.25], [-2.62, 4.13, 24.74], [-1.27, 5.48, 21.76], [-3.2, 6.06, 20.37], [-1.32, 5.52, 18.64]], "largest_force_eV_per_A": 0.098}, "notes_on_the_results": {"warnings": ["The joined cell has rearranged, moving an atom of W in W by 1.4 Å, and another search could end elsewhere."]}, "run_times": ["structure search with the learned potential PET-MAD and D3 (174 atoms): 281 s on 16 vCPUs (Intel Xeon).", "r²SCAN+rVV10 relaxation of a slab in our DFT code, 5 runs (78 to 174 atoms): 74 to 1,156 s each on 16 vCPUs (AMD EPYC, Intel Xeon).", "r²SCAN+rVV10 single point of a slab in our DFT code, 2 runs (174 atoms): 351 to 360 s each on 60 vCPUs (AMD EPYC).", "r²SCAN+rVV10 single point of a slab in our DFT code, 3 runs (78 to 96 atoms): 81 to 184 s each on 16 vCPUs (AMD EPYC, Intel Xeon)."]}